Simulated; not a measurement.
{"formula": "Zr2CoSi", "space_group": "Amm2", "property": "Bader charges", "method": {"name": "r²SCAN, with Bader's analysis of the density", "program": "our DFT code", "known_error": "In our tests on over 100 crystals, our DFT code's and VASP's mean charges of an element differed by 0.01 e in the median, and by about 0.3 e at most, in perchlorates, where our DFT code's match a calculation with all the electrons."}, "notes": ["A Bader charge is not an oxidation state: in a salt it's usually smaller, and in an alloy it also counts how the atoms share the space.", "Our own script averages the atoms' charges, and gives any maximum of the density on a bond between two like atoms of a non-metal or metalloid to those atoms.", "Electrons between the atoms, as in an electride, count as an atom's unless the density has a maximum there.", "The remaining notes are on the crystal's structure and ground state.", "r²SCAN puts the magnetic metals Cr, Fe and Co too low in energy beside many of their compounds, so one that has been made can seem unstable, most of all where that element is among its competing phases.", "r²SCAN can give a metal moments that are too large, or that the real one lacks, and can choose the wrong order."], "structure": {"cell": {"a": 3.846, "b": 3.631, "c": 10.03}, "sites": [["Zr", "2a", 0, 0, 0], ["Zr", "2b", 0.5, 0, 0.2863], ["Co", "2a", 0, 0, 0.7251], ["Si", "2b", 0.5, 0, 0.5714]], "relaxed_in": "r²SCAN", "starting_structure": "a calculated one from the Alexandria database"}, "values": {"mean_charges_e": {"Zr": 1.43, "Co": -1.31, "Si": -1.55}, "mean_basin_volumes_Å3": {"Zr": 15.0, "Co": 18.8, "Si": 21.2}}, "ground_state": {"method": "r²SCAN", "program": "our DFT code", "energy_above_hull_meV_per_atom": 72, "magnetic_order": "antiferromagnetic"}, "run_times": {"this_property": ["Our DFT code, r²SCAN single point with Bader charges (8 atoms, 768 k-points, spin-polarised): 36 s on 16 vCPUs (AMD EPYC)."]}}